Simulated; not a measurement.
{"reaction": "Fe(C4H6)(CO)3 → Fe(CO)3 + butadiene", "what": "Loss of C4H6 from (butadiene)tricarbonyliron as a neutral molecule, in the gas", "ligands": {"C4H6": "butadiene", "CO": "carbonyl"}, "about": "Each species is calculated as one uncharged molecule in vacuum, in its lowest form found, whatever its form in a real solid, liquid or vapour. Molecules are chosen to fill series, and some have never been made.", "series": ["Loss of L from Fe(CO)3L as a neutral molecule, in the gas"], "method": {"program": "The DFT code, in Gaussian basis sets, with all electrons and scalar relativity (X2C).", "structures": "Shapes, conformers and spins were searched with the learned potential OrbMol-v2. The lowest few of each spin were then relaxed in PBE0-D3(BJ), which also gave the harmonic vibrations. That used x2c-TZVPPall on C and H, and the energies' basis on other atoms.", "energies": "Single points on those structures, each with a search for lower electronic states, in x2c-TZVPPall (quadruple zeta from K on) with added diffuse functions, and with no counterpoise correction. Open shells are unrestricted, and so is a singlet where that lowers it. Each species has the spin that is lowest in ωB97M-V, which is the main method. ωB97M(2) is a double hybrid. Its second-order term can fail badly for a partly filled d shell, above all in the first row.", "CCSD(T)": "On restricted Hartree–Fock orbitals, in x2c-TZVPPall, plus MP2's change on going to x2c-QZVPPall with added diffuse functions. Hf to Hg instead have cc-pwCVTZ-PP and cc-pwCVQZ-PP, with core potentials. The valence is correlated, with any shells just under it, and the rest is frozen. It isn't extrapolated to a complete basis.", "thermal_terms": "An ideal gas at 1 bar, of rigid rotors with PBE0-D3(BJ)'s unscaled harmonic vibrations. The entropy of modes under about 100 cm⁻¹ is damped by Grimme's formula. Only one conformer counts, so entropies and free energies of floppy molecules are rough. All the methods share these terms, and the spin–orbit shift.", "charges_and_bond_orders": "Intrinsic charges and spin populations come from the DFT code's own form of intrinsic atomic orbitals, and bond orders are Wiberg–Mayer indices in similar orbitals.", "spin_orbit_coupling": "Only degenerate radicals' first-order lowering is counted, from their PBE0 orbitals, or for a free atom from the DFT code's built-in PBE atom."}, "check_against_measurements": "This reaction counts as unchecked, as the check had too few cases like it. On 25 measured binding enthalpies of neutral ligands (mostly CO on transition metals, and amines and ethers on group 13), ωB97M-V is off by a mean of 13 kJ/mol (12%), and misses the marks that were set beforehand.", "check_of_the_search": "Of 139 random reactions that were searched again, with 2.5 times the effort and other random starts, 0 of 263 species and 2 of 32 saddles came out over 4 kJ/mol lower. The largest fall in a barrier was 41 kJ/mol (13%). The reaction enthalpies moved by a mean of 0.1 kJ/mol (0.04%). That leaves out 1 whose repeat hadn't ended.", "doubts": ["Some of these results are doubtful; see the notes after them."], "products_less_reactants": {"enthalpy_at_298_K_kJ_per_mol": {"ωB97M-V": 230.8, "PBE0-D3(BJ)": 227.3, "r²SCAN-D4": 260.9, "ωB97M(2)": 403.7, "CCSD(T)": 316.6}, "agreement": "The 5 values agree on its sign. They span 176 kJ/mol, or 76% of ωB97M-V's.", "its_parts_kJ_per_mol": {"ωB97M-V electronic energy": 242.9, "spin–orbit shift": 0.0, "PBE0-D3(BJ) zero-point energy": -18.6, "heating to 298 K": 6.5}, "PBE0-D3(BJ)_entropy_at_298_K_J_per_mol_K": 223, "ωB97M-V_Gibbs_energy_at_1_bar_kJ_per_mol": {"298 K": 164, "500 K": 119, "700 K": 74}, "D3(BJ)_dispersion's_part_of_PBE0's_value_kJ_per_mol": 19.1}, "the_broken_bond_in_PBE0-D3(BJ)": {"ligand": "C4H6", "binds": "by 4 of its 4 possible donor atoms", "distances_Å": {"Fe–C": [2.039, 2.04, 2.081, 2.081]}, "sum_of_those_bonds'_orders": 1.48, "ligand's_intrinsic_charge_e": -0.36, "ligand's_Bader_charge_e": -0.27, "electronic_energy_to_part_the_unrelaxed_fragments_kJ_per_mol": 431, "their_relaxation_afterwards_kJ_per_mol": {"the rest": -22, "the ligand": -169}}, "ceilings_on_the_rate": {"method": "A rough ceiling, as no path was searched: the equilibrium constant, times the rate at which the two products would rejoin if every collision of hard spheres 5 Å across did so, and at most kT/h. A barrier to rejoining, a change of spin or the need to line up makes the real rate lower, perhaps by powers of ten. It's the forward rate alone, in the high-pressure limit, so a small molecule at a reactor's pressure can be far slower, and a surface far faster. The rates aren't checked against measurements, and an error of 10 kJ/mol changes one 8-fold at 300 °C. The methods share their entropies, whose error can be tenfold too, and isn't in the spread.", "200 °C": {"log10_of_the_rate_per_s": {"ωB97M-V": -4.0, "PBE0-D3(BJ)": -3.6, "r²SCAN-D4": -7.3, "ωB97M(2)": -23.1, "CCSD(T)": -13.4}, "spread_across_methods_in_powers_of_ten": 19.5, "in_ωB97M-V": {"set_by": "the products' parting", "ΔH_kJ_per_mol": 231, "log10_of_the_prefactor_of_exp(−ΔH/RT)_per_s": 21.5}}, "300 °C": {"log10_of_the_rate_per_s": {"ωB97M-V": 0.4, "PBE0-D3(BJ)": 0.8, "r²SCAN-D4": -2.3, "ωB97M(2)": -15.3, "CCSD(T)": -7.4}, "spread_across_methods_in_powers_of_ten": 16.1, "in_ωB97M-V": {"set_by": "the products' parting", "ΔH_kJ_per_mol": 230, "log10_of_the_prefactor_of_exp(−ΔH/RT)_per_s": 21.4}}, "400 °C": {"log10_of_the_rate_per_s": {"ωB97M-V": 3.5, "PBE0-D3(BJ)": 3.8, "r²SCAN-D4": 1.2, "ωB97M(2)": -9.9, "CCSD(T)": -3.1}, "spread_across_methods_in_powers_of_ten": 13.7, "in_ωB97M-V": {"set_by": "the products' parting", "ΔH_kJ_per_mol": 229, "log10_of_the_prefactor_of_exp(−ΔH/RT)_per_s": 21.3}}}, "species": [{"species": "Fe(C4H6)(CO)3", "name": "(butadiene)tricarbonyliron", "formula": "C7H6FeO3", "spin": "singlet", "spins_tried": ["singlet", "triplet"], "starts_relaxed": {"by the learned potential": 30, "by DFT, until clearly higher": 5}, "in_PBE0-D3(BJ)": {"bonds_to_the_centre": [{"ligand": "C4H6", "count": 1, "binds": "by 4 of its 4 possible donor atoms", "distances_Å": {"Fe–C": [2.039, 2.04, 2.081, 2.081]}, "sum_of_those_bonds'_orders": 1.48, "ligand's_intrinsic_charge_e": -0.36}, {"ligand": "CO", "count": 2, "distances_Å": {"Fe–C": 1.772}, "bond_order": 0.85, "relaxed_force_constant_N_per_m": 302, "ligand's_intrinsic_charge_e": -0.1}, {"ligand": "CO", "count": 1, "distances_Å": {"Fe–C": 1.758}, "bond_order": 0.8, "relaxed_force_constant_N_per_m": 332, "ligand's_intrinsic_charge_e": -0.09}], "angles_degrees": {"C–Fe–C": [93, 101], "C–Fe–C4H6": [115, 121]}, "centre's_charge_e": {"intrinsic": 0.64, "Bader": 0.77}, "dipole_moment_D": 2.17, "highest_filled_level_eV": -6.85, "orbital_gap_eV": 6.23, "zero_point_energy_kJ_per_mol": 304.5, "entropy_at_298_K_J_per_mol_K": 426, "strongest_harmonic_infrared_bands_[cm⁻¹,km/mol]": [[614, 103], [655, 78], [668, 126], [2101, 1857], [2157, 702]], "atoms_Å": "Fe 0.000 0.000 0.000; C 0.981 -1.080 1.484; C 1.644 0.141 1.198; C 0.878 1.320 1.283; C -0.486 1.178 1.646; H 0.325 -1.155 2.342; H 1.498 -2.001 1.243; H 2.646 0.172 0.787; H 1.288 2.261 0.937; H -1.129 2.042 1.533; H -0.766 0.524 2.463; C -0.546 1.255 -1.125; O -0.913 2.073 -1.828; C 0.843 -0.893 -1.276; O 1.390 -1.490 -2.078; C -1.462 -0.960 0.178; O -2.405 -1.582 0.335"}}, {"species": "Fe(CO)3", "name": "tricarbonyliron", "formula": "C3FeO3", "spin": "triplet", "⟨S²⟩_in_ωB97M-V": 2.057, "spins_tried": ["singlet", "triplet"], "electronic_energies_of_other_low_spins_over_this_one_kJ_per_mol": {"broken-symmetry singlet (a mixture of spins, with ⟨S²⟩ = 1.02 in ωB97M-V)": {"ωB97M-V": 37.9, "PBE0-D3(BJ)": 38.6, "r²SCAN-D4": 41.5, "ωB97M(2)": 28.7}}, "starts_relaxed": {"by the learned potential": 34, "by DFT, until clearly higher": 11}, "in_PBE0-D3(BJ)": {"bonds_to_the_centre": [{"ligand": "CO", "count": 2, "distances_Å": {"Fe–C": 1.838}, "bond_order": 0.8, "relaxed_force_constant_N_per_m": 224, "ligand's_intrinsic_charge_e": -0.15}, {"ligand": "CO", "count": 1, "distances_Å": {"Fe–C": 1.802}, "bond_order": 0.88, "relaxed_force_constant_N_per_m": 251, "ligand's_intrinsic_charge_e": -0.21}], "angles_degrees": {"C–Fe–C": [101, 158]}, "centre's_charge_e": {"intrinsic": 0.52, "Bader": 0.73}, "centre's_intrinsic_spin_population": 2.01, "dipole_moment_D": 1.21, "highest_filled_level_eV": -6.38, "orbital_gap_eV": 3.58, "zero_point_energy_kJ_per_mol": 61.9, "entropy_at_298_K_J_per_mol_K": 372, "strongest_harmonic_infrared_bands_[cm⁻¹,km/mol]": [[460, 81], [482, 7], [544, 107], [2068, 1134], [2078, 2393]], "atoms_Å": "Fe 0.000 0.000 0.000; C 0.002 -1.808 -0.332; O 0.034 -2.916 -0.591; C -0.336 1.573 0.890; O -0.515 2.577 1.395; C 0.867 0.613 -1.456; O 1.419 1.001 -2.378"}}, {"species": "butadiene", "name": "1,3-butadiene", "formula": "C4H6", "smiles": "C=CC=C", "spin": "singlet"}], "notes_on_the_results": {"doubts": ["ωB97M-V's reaction energy is 86 kJ/mol below CCSD(T)'s 329 (both electronic), so the main value is unsure.", "The reaction energy by ωB97M(2) lies 143 kJ/mol outside the range of ωB97M-V, PBE0-D3(BJ) and r²SCAN-D4. Either side may be wrong, as where one determinant describes a species badly.", "CCSD(T) is unsure for Fe(C4H6)(CO)3, whose T1 diagnostic is 0.051.", "CCSD(T) is unsure for Fe(CO)3, whose T1 diagnostic is 0.051."]}, "run_times": ["search over shapes, conformers and spins, with the learned potential OrbMol-v2, 3 runs (7 to 17 atoms): 28 to 152 s each on 4 vCPUs (AMD EPYC).", "PBE0-D3(BJ) relaxations and vibrations, in the DFT code (17 atoms): 1,271 s on 8 vCPUs (AMD EPYC).", "single points in four functionals, with PBE0's charges and bond orders, in the DFT code (17 atoms): 248 s on 8 vCPUs (AMD EPYC).", "PBE0-D3(BJ) relaxations and vibrations, in the DFT code, 2 runs (7 to 10 atoms): 17 to 2,592 s each on 4 vCPUs (AMD EPYC).", "single points in four functionals, with PBE0's charges and bond orders, in the DFT code, 3 runs (7 to 10 atoms): 33 to 135 s each on 4 vCPUs (AMD EPYC).", "CCSD(T) in a triple-zeta basis, and MP2 in a quadruple-zeta one, in the DFT code (17 atoms): 1,024 s on 32 vCPUs (Intel Xeon).", "CCSD(T) in a triple-zeta basis, and MP2 in a quadruple-zeta one, in the DFT code, in which at least one calculation stopped for want of memory (7 atoms): 785 s on 8 vCPUs (AMD EPYC).", "CCSD(T) in a triple-zeta basis, and MP2 in a quadruple-zeta one, in the DFT code (7 atoms): 1,019 s on 16 vCPUs (AMD EPYC).", "CCSD(T) in a triple-zeta basis, and MP2 in a quadruple-zeta one, in the DFT code (10 atoms): 13 s on 8 vCPUs (AMD EPYC).", "PBE0-D3(BJ) single points of the two unrelaxed fragments, in the DFT code (7 atoms): 29 s on 4 vCPUs (AMD EPYC)."]}